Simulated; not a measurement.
{"material": "amorphous Y₀.₇Ga₀.₃O₁.₅ on GaN", "family": "amorphous insulators on GaN and silicon carbide", "design": {"channel": "GaN", "host": "Y", "guest": "Ga", "share": 0.3, "nitrogen": 0}, "what": "one periodic stack of amorphous Y₀.₇Ga₀.₃O₁.₅ and GaN(0001), with two interfaces", "formula": "Ga133Y31H18N120O75", "method": "Quenched from the melt with the learned potential PET-MAD, and partly relaxed in r²SCAN with the channel's inner planes held. The barriers use this stack's line-up, HSE06 edges for the channel, and dielectric-dependent PBE0 edges for the vibrating glass. The channel is two mirrored halves, whose backs are capped with hydrogen and face each other across a gap.", "check_against_measurements": {"summary": "Barriers for holes were compared with 18 photoemission values from three groups, mostly of simple oxides on GaN. A change of insulator within one group's values was 0.63 eV off, against 1.03 eV for predicting no change, but among the metal oxides alone it was hardly better than predicting no change. Barriers for electrons failed the same check (1.6 eV off, no better than no change), and oxynitrides, the interface's own dipole and the other properties are unchecked.", "properties": {"barrier for holes": {"bar": "missed, with an error in a change of 0.63 eV, where 0.5 was allowed and predicting no change gives 1.03", "least_change_taken_as_resolved": "0.65 eV"}}, "failed": {"barrier for electrons": "an error in a change of 1.63 eV, against a bar of 0.50 and 1.60 for predicting no change"}}, "known_limit": "Against 12 measured cases on GaN and SiC, ten of this method's conduction edges were within about 0.8 eV, as often high as low. MgO's was about 3 eV too low, and that of an oxide of Al and Ti 1.5 eV too high. So a change in the barrier for electrons between insulators was no better than predicting none.", "caveats": ["By our own rule, a cell is partly crystallised if its cations' strongest Bragg peak is over half a perfect crystal's. Glassy ones have 0.15 to 0.4 of it, and some lie between.", "The hybrid's gaps of these glasses can miss those of real films by about 2 eV either way. Silica's is 9.9 eV against a measured 8.9 (Afanas'ev and Stesmans, 2000), and MgO's barriers on GaN are 2.3 eV for holes and 0.1 for electrons, against a measured 1.2 and 2.8 (Supardan and colleagues, 2019)."], "quench_ps": 13.8, "partly_crystallised": false, "strongest_bragg_peak_of_the_cations": 0.218, "barriers_ev": {"electrons": 0.935, "holes": 1.443}, "r2scan_gap_at_one_k_point_ev": 2.374, "largest_force_left_ev_angstrom": 0.102, "structure_from_learned_potential": {"lattice_angstrom": [[9.567, 5.524, 0.0], [-9.567, 5.524, 0.0], [0.0, 0.0, 48.016]], "sites_fractional": [["Ga", 0.9973, 0.499, 0.5821], ["Ga", 0.1629, 0.8293, 0.5837], ["Ga", 0.9989, 0.0008, 0.5825], ["Ga", 0.169, 0.3358, 0.5842], ["Ga", 0.3359, 0.666, 0.5858], ["Ga", 0.3284, 0.1609, 0.5848], ["Ga", 0.5001, 0.4987, 0.5846], ["Ga", 0.6677, 0.8363, 0.5804], ["Ga", 0.4986, 0.9962, 0.5864], ["Ga", 0.6682, 0.334, 0.5859], ["Ga", 0.8306, 0.6652, 0.5846], ["Ga", 0.8367, 0.1702, 0.5858], ["N", 0.1686, 0.6663, 0.5712], ["N", 0.331, 0.9968, 0.5717], ["N", 0.1667, 0.1672, 0.5707], ["N", 0.336, 0.5013, 0.5709], ["N", 0.4979, 0.8333, 0.5704], ["N", 0.4969, 0.3289, 0.5721], ["N", 0.6656, 0.6649, 0.5706], ["N", 0.8361, 0.0058, 0.5699], ["N", 0.6671, 0.1654, 0.5727], ["N", 0.8302, 0.4995, 0.5702], ["N", 0.9975, 0.8318, 0.5709], ["N", 0.0007, 0.3329, 0.5708], ["Ga", 0.1677, 0.6669, 0.5304], ["Ga", 0.3335, 0.9998, 0.5307], ["Ga", 0.1673, 0.1672, 0.5302], ["Ga", 0.334, 0.5007, 0.5305], ["Ga", 0.4986, 0.8334, 0.5302], ["Ga", 0.4997, 0.3326, 0.531], ["Ga", 0.6665, 0.6656, 0.53], ["Ga", 0.8342, 0.0019, 0.5297], ["Ga", 0.6668, 0.1664, 0.5314], ["Ga", 0.8322, 0.4996, 0.5301], ["Ga", 0.9994, 0.8326, 0.5301], ["Ga", 0.9998, 0.3325, 0.5302], ["N", 0.0, 0.5, 0.5169], ["N", 0.1667, 0.8333, 0.5169], ["N", 0.0, 0.0, 0.5169], ["N", 0.1667, 0.3333, 0.5169], ["N", 0.3333, 0.6667, 0.5169], ["N", 0.3333, 0.1667, 0.5169], ["N", 0.5, 0.5, 0.5169], ["N", 0.6667, 0.8333, 0.5169], ["N", 0.5, 0.0, 0.5169], ["N", 0.6667, 0.3333, 0.5169], ["N", 0.8333, 0.6667, 0.5169], ["N", 0.8333, 0.1667, 0.5169], ["Ga", 0.0, 0.5, 0.4762], ["Ga", 0.1667, 0.8333, 0.4762], ["Ga", 0.0, 0.0, 0.4762], ["Ga", 0.1667, 0.3333, 0.4762], ["Ga", 0.3333, 0.6667, 0.4762], ["Ga", 0.3333, 0.1667, 0.4762], ["Ga", 0.5, 0.5, 0.4762], ["Ga", 0.6667, 0.8333, 0.4762], ["Ga", 0.5, 0.0, 0.4762], ["Ga", 0.6667, 0.3333, 0.4762], ["Ga", 0.8333, 0.6667, 0.4762], ["Ga", 0.8333, 0.1667, 0.4762], ["N", 0.1667, 0.6667, 0.4628], ["N", 0.3333, 1.0, 0.4628], ["N", 0.1667, 0.1667, 0.4628], ["N", 0.3333, 0.5, 0.4628], ["N", 0.5, 0.8333, 0.4628], ["N", 0.5, 0.3333, 0.4628], ["N", 0.6667, 0.6667, 0.4628], ["N", 0.8333, 1.0, 0.4628], ["N", 0.6667, 0.1667, 0.4628], ["N", 0.8333, 0.5, 0.4628], ["N", 0.0, 0.8333, 0.4628], ["N", 1.0, 0.3333, 0.4628], ["Ga", 0.1667, 0.6667, 0.4221], ["Ga", 0.3333, 1.0, 0.4221], ["Ga", 0.1667, 0.1667, 0.4221], ["Ga", 0.3333, 0.5, 0.4221], ["Ga", 0.5, 0.8333, 0.4221], ["Ga", 0.5, 0.3333, 0.4221], ["Ga", 0.6667, 0.6667, 0.4221], ["Ga", 0.8333, 1.0, 0.4221], ["Ga", 0.6667, 0.1667, 0.4221], ["Ga", 0.8333, 0.5, 0.4221], ["Ga", 0.0, 0.8333, 0.4221], ["Ga", 1.0, 0.3333, 0.4221], ["N", 0.0, 0.5, 0.4087], ["N", 0.1667, 0.8333, 0.4087], ["N", 0.0, 0.0, 0.4087], ["N", 0.1667, 0.3333, 0.4087], ["N", 0.3333, 0.6667, 0.4087], ["N", 0.3333, 0.1667, 0.4087], ["N", 0.5, 0.5, 0.4087], ["N", 0.6667, 0.8333, 0.4087], ["N", 0.5, 0.0, 0.4087], ["N", 0.6667, 0.3333, 0.4087], ["N", 0.8333, 0.6667, 0.4087], ["N", 0.8333, 0.1667, 0.4087], ["Ga", 0.0, 0.5, 0.368], ["Ga", 0.1667, 0.8333, 0.368], ["Ga", 0.0, 0.0, 0.368], ["Ga", 0.1667, 0.3333, 0.368], ["Ga", 0.3333, 0.6667, 0.368], ["Ga", 0.3333, 0.1667, 0.368], ["Ga", 0.5, 0.5, 0.368], ["Ga", 0.6667, 0.8333, 0.368], ["Ga", 0.5, 0.0, 0.368], ["Ga", 0.6667, 0.3333, 0.368], ["Ga", 0.8333, 0.6667, 0.368], ["Ga", 0.8333, 0.1667, 0.368], ["N", 0.1667, 0.6667, 0.3546], ["N", 0.3333, 1.0, 0.3546], ["N", 0.1667, 0.1667, 0.3546], ["N", 0.3333, 0.5, 0.3546], ["N", 0.5, 0.8333, 0.3546], ["N", 0.5, 0.3333, 0.3546], ["N", 0.6667, 0.6667, 0.3546], ["N", 0.8333, 1.0, 0.3546], ["N", 0.6667, 0.1667, 0.3546], ["N", 0.8333, 0.5, 0.3546], ["N", 0.0, 0.8333, 0.3546], ["N", 1.0, 0.3333, 0.3546], ["H", 0.3333, 1.0, 0.3334], ["H", 0.1667, 0.1667, 0.3334], ["H", 0.3333, 0.5, 0.3334], ["H", 0.5, 0.8333, 0.3334], ["H", 0.6667, 0.6667, 0.3334], ["H", 0.6667, 0.1667, 0.3334], ["H", 0.8333, 0.5, 0.3334], ["H", 0.0, 0.8333, 0.3334], ["H", 1.0, 0.3333, 0.3334], ["Ga", 0.0068, 0.5133, 0.9995], ["Ga", 0.1712, 0.8437, 1.0], ["Ga", 0.0013, 0.0054, 0.0031], ["Ga", 0.1677, 0.3384, 0.0003], ["Ga", 0.3362, 0.6733, 0.9982], ["Ga", 0.3379, 0.1748, 0.9996], ["Ga", 0.4996, 0.5053, 0.9976], ["Ga", 0.674, 0.8419, 0.9989], ["Ga", 0.5037, 0.0055, 0.9992], ["Ga", 0.6736, 0.3392, 0.9988], ["Ga", 0.8347, 0.6709, 0.0071], ["Ga", 0.8351, 0.1712, 0.9991], ["N", 0.1722, 0.6778, 0.0132], ["N", 0.3376, 0.0079, 0.013], ["N", 0.1713, 0.1725, 0.0138], ["N", 0.3343, 0.5066, 0.013], ["N", 0.5047, 0.8382, 0.0126], ["N", 0.505, 0.3403, 0.0122], ["N", 0.6674, 0.6714, 0.0127], ["N", 0.8355, 0.0064, 0.0143], ["N", 0.6697, 0.1709, 0.0132], ["N", 0.8377, 0.5055, 0.0137], ["N", 0.0028, 0.8368, 0.0146], ["N", 0.0005, 0.3415, 0.0128], ["Ga", 0.168, 0.668, 0.0537], ["Ga", 0.3346, 0.0014, 0.0538], ["Ga", 0.1684, 0.1684, 0.0543], ["Ga", 0.3335, 0.5013, 0.0534], ["Ga", 0.5002, 0.8339, 0.0533], ["Ga", 0.5009, 0.3344, 0.0532], ["Ga", 0.6643, 0.667, 0.0543], ["Ga", 0.8327, 0.0009, 0.0544], ["Ga", 0.6671, 0.1667, 0.0536], ["Ga", 0.8338, 0.4985, 0.0547], ["Ga", 0.0021, 0.8347, 0.0554], ["Ga", 0.9998, 0.3339, 0.0535], ["N", 0.0, 0.5, 0.0674], ["N", 0.1667, 0.8333, 0.0674], ["N", 0.0, 0.0, 0.0674], ["N", 0.1667, 0.3333, 0.0674], ["N", 0.3333, 0.6667, 0.0674], ["N", 0.3333, 0.1667, 0.0674], ["N", 0.5, 0.5, 0.0674], ["N", 0.6667, 0.8333, 0.0674], ["N", 0.5, 0.0, 0.0674], ["N", 0.6667, 0.3333, 0.0674], ["N", 0.8333, 0.6667, 0.0674], ["N", 0.8333, 0.1667, 0.0674], ["Ga", 0.0, 0.5, 0.1082], ["Ga", 0.1667, 0.8333, 0.1082], ["Ga", 0.0, 0.0, 0.1082], ["Ga", 0.1667, 0.3333, 0.1082], ["Ga", 0.3333, 0.6667, 0.1082], ["Ga", 0.3333, 0.1667, 0.1082], ["Ga", 0.5, 0.5, 0.1082], ["Ga", 0.6667, 0.8333, 0.1082], ["Ga", 0.5, 0.0, 0.1082], ["Ga", 0.6667, 0.3333, 0.1082], ["Ga", 0.8333, 0.6667, 0.1082], ["Ga", 0.8333, 0.1667, 0.1082], ["N", 0.1667, 0.6667, 0.1215], ["N", 0.3333, 1.0, 0.1215], ["N", 0.1667, 0.1667, 0.1215], ["N", 0.3333, 0.5, 0.1215], ["N", 0.5, 0.8333, 0.1215], ["N", 0.5, 0.3333, 0.1215], ["N", 0.6667, 0.6667, 0.1215], ["N", 0.8333, 1.0, 0.1215], ["N", 0.6667, 0.1667, 0.1215], ["N", 0.8333, 0.5, 0.1215], ["N", 0.0, 0.8333, 0.1215], ["N", 1.0, 0.3333, 0.1215], ["Ga", 0.1667, 0.6667, 0.1623], ["Ga", 0.3333, 1.0, 0.1623], ["Ga", 0.1667, 0.1667, 0.1623], ["Ga", 0.3333, 0.5, 0.1623], ["Ga", 0.5, 0.8333, 0.1623], ["Ga", 0.5, 0.3333, 0.1623], ["Ga", 0.6667, 0.6667, 0.1623], ["Ga", 0.8333, 1.0, 0.1623], ["Ga", 0.6667, 0.1667, 0.1623], ["Ga", 0.8333, 0.5, 0.1623], ["Ga", 0.0, 0.8333, 0.1623], ["Ga", 1.0, 0.3333, 0.1623], ["N", 0.0, 0.5, 0.1756], ["N", 0.1667, 0.8333, 0.1756], ["N", 0.0, 0.0, 0.1756], ["N", 0.1667, 0.3333, 0.1756], ["N", 0.3333, 0.6667, 0.1756], ["N", 0.3333, 0.1667, 0.1756], ["N", 0.5, 0.5, 0.1756], ["N", 0.6667, 0.8333, 0.1756], ["N", 0.5, 0.0, 0.1756], ["N", 0.6667, 0.3333, 0.1756], ["N", 0.8333, 0.6667, 0.1756], ["N", 0.8333, 0.1667, 0.1756], ["Ga", 0.0, 0.5, 0.2164], ["Ga", 0.1667, 0.8333, 0.2164], ["Ga", 0.0, 0.0, 0.2164], ["Ga", 0.1667, 0.3333, 0.2164], ["Ga", 0.3333, 0.6667, 0.2164], ["Ga", 0.3333, 0.1667, 0.2164], ["Ga", 0.5, 0.5, 0.2164], ["Ga", 0.6667, 0.8333, 0.2164], ["Ga", 0.5, 0.0, 0.2164], ["Ga", 0.6667, 0.3333, 0.2164], ["Ga", 0.8333, 0.6667, 0.2164], ["Ga", 0.8333, 0.1667, 0.2164], ["N", 0.1667, 0.6667, 0.2297], ["N", 0.3333, 1.0, 0.2297], ["N", 0.1667, 0.1667, 0.2297], ["N", 0.3333, 0.5, 0.2297], ["N", 0.5, 0.8333, 0.2297], ["N", 0.5, 0.3333, 0.2297], ["N", 0.6667, 0.6667, 0.2297], ["N", 0.8333, 1.0, 0.2297], ["N", 0.6667, 0.1667, 0.2297], ["N", 0.8333, 0.5, 0.2297], ["N", 0.0, 0.8333, 0.2297], ["N", 1.0, 0.3333, 0.2297], ["H", 0.3333, 1.0, 0.2509], ["H", 0.1667, 0.1667, 0.2509], ["H", 0.3333, 0.5, 0.2509], ["H", 0.5, 0.8333, 0.2509], ["H", 0.6667, 0.6667, 0.2509], ["H", 0.6667, 0.1667, 0.2509], ["H", 0.8333, 0.5, 0.2509], ["H", 0.0, 0.8333, 0.2509], ["H", 1.0, 0.3333, 0.2509], ["Ga", 0.6223, 0.1953, 0.8037], ["O", 0.2556, 0.7158, 0.7777], ["Y", 0.9684, 0.5564, 0.7068], ["Y", 0.7632, 0.1841, 0.7299], ["O", 0.3302, 0.5004, 0.7993], ["O", 0.9855, 0.4923, 0.62], ["Ga", 0.6297, 0.9299, 0.6933], ["Ga", 0.1159, 0.7316, 0.7598], ["Y", 0.8507, 0.7773, 0.6868], ["O", 0.838, 0.5593, 0.6708], ["O", 0.4626, 0.7841, 0.8523], ["O", 0.3626, 0.2738, 0.8034], ["O", 0.3461, 0.0019, 0.6732], ["O", 0.745, 0.3735, 0.7282], ["Y", 0.5458, 0.7033, 0.6466], ["O", 0.998, 0.9861, 0.9656], ["Y", 0.5256, 0.8561, 0.9377], ["O", 0.1407, 0.789, 0.7239], ["O", 0.7636, 0.9125, 0.67], ["O", 0.2521, 0.2792, 0.8696], ["O", 0.3551, 0.674, 0.6238], ["O", 0.6668, 0.3395, 0.624], ["O", 0.1838, 0.3503, 0.622], ["O", 0.6996, 0.3453, 0.9617], ["O", 0.098, 0.0845, 0.9162], ["O", 0.2341, 0.4165, 0.7365], ["Y", 0.3677, 0.8156, 0.8136], ["O", 0.965, 0.1866, 0.7333], ["Y", 0.0066, 0.3652, 0.9402], ["O", 0.6576, 0.9193, 0.7303], ["O", 0.1333, 0.8158, 0.6236], ["Y", 0.6444, 0.7606, 0.8623], ["O", 0.3596, 0.7816, 0.9061], ["Y", 0.1213, 0.0396, 0.8718], ["O", 0.9938, 0.7357, 0.7842], ["Y", 0.3298, 0.3669, 0.9345], ["Y", 0.251, 0.6102, 0.8746], ["O", 0.1047, 0.6234, 0.6667], ["Ga", 0.9751, 0.6281, 0.6407], ["O", 0.1915, 0.9027, 0.8965], ["Y", 0.9228, 0.8434, 0.8119], ["O", 0.9811, 0.1456, 0.8552], ["O", 0.7091, 0.9054, 0.8996], ["Ga", 0.8368, 0.0, 0.6364], ["O", 0.8532, 0.1712, 0.9608], ["Ga", 0.071, 0.7476, 0.8724], ["O", 0.2182, 0.7749, 0.8471], ["O", 0.9929, 0.996, 0.6218], ["O", 0.7977, 0.6378, 0.7262], ["Ga", 0.1369, 0.9763, 0.6389], ["O", 0.4814, 0.3267, 0.9097], ["O", 0.5107, 0.5005, 0.624], ["Ga", 0.0995, 0.3207, 0.7102], ["Ga", 0.1579, 0.0241, 0.9467], ["Ga", 0.3112, 0.0984, 0.8167], ["O", 0.9549, 0.8052, 0.8586], ["Y", 0.2248, 0.0072, 0.709], ["O", 0.7119, 0.1524, 0.7762], ["Y", 0.1767, 0.7217, 0.9348], ["O", 0.4822, 0.5082, 0.9606], ["O", 0.1992, 0.4409, 0.9082], ["O", 0.3301, 0.1742, 0.9592], ["O", 0.8742, 0.9624, 0.7778], ["O", 0.0013, 0.5313, 0.7532], ["Ga", 0.0894, 0.3017, 0.8802], ["Y", 0.3335, 0.3001, 0.7539], ["Y", 0.1593, 0.4813, 0.7719], ["O", 0.1302, 0.4294, 0.8506], ["O", 0.397, 0.2353, 0.7181], ["Y", 0.1832, 0.2985, 0.8239], ["O", 0.7308, 0.6772, 0.7901], ["Y", 0.0375, 0.3737, 0.6495], ["O", 0.5281, 0.3379, 0.667], ["O", 0.1682, 0.0824, 0.7502], ["O", 0.0269, 0.5459, 0.9614], ["Y", 0.838, 0.1041, 0.8057], ["O", 0.9264, 0.2204, 0.9042], ["O", 0.8628, 0.1717, 0.6257], ["O", 0.5049, 0.0131, 0.9606], ["O", 0.7653, 0.9073, 0.8326], ["O", 0.827, 0.6491, 0.6235], ["O", 0.4698, 0.7947, 0.6771], ["Y", 0.3093, 0.8069, 0.6529], ["O", 0.6949, 0.1471, 0.8345], ["Y", 0.8746, 0.0203, 0.9352], ["O", 0.43, 0.038, 0.8042], ["Y", 0.5441, 0.2022, 0.9367], ["O", 0.6626, 0.1095, 0.6882], ["Y", 0.5346, 0.502, 0.803], ["O", 0.0678, 0.9316, 0.6737], ["O", 0.6953, 0.8616, 0.961], ["Y", 0.5998, 0.433, 0.7096], ["Y", 0.7253, 0.7773, 0.7494], ["O", 0.3573, 0.1086, 0.8551], ["O", 0.1741, 0.3085, 0.6773], ["O", 0.5841, 0.0919, 0.9001], ["O", 0.064, 0.6094, 0.8944], ["Ga", 0.6696, 0.4911, 0.645], ["Y", 0.3965, 0.9522, 0.8772], ["O", 0.5503, 0.4838, 0.754], ["Y", 0.795, 0.5235, 0.7669], ["O", 0.6895, 0.8557, 0.6179], ["Y", 0.5497, 0.1528, 0.655], ["O", 0.1556, 0.329, 0.9623], ["O", 0.1682, 0.8735, 0.9612], ["O", 0.3374, 0.7039, 0.9605], ["O", 0.6563, 0.3749, 0.8014], ["O", 0.293, 0.136, 0.6243], ["O", 0.5569, 0.5421, 0.8494], ["O", 0.1269, 0.0431, 0.8222], ["O", 0.479, 0.9857, 0.6241], ["O", 0.9709, 0.3655, 0.6956], ["Ga", 0.9913, 0.048, 0.7477], ["O", 0.0363, 0.2802, 0.7933], ["Y", 0.3313, 0.3219, 0.6486], ["Y", 0.4677, 0.3322, 0.8674], ["Y", 0.7634, 0.0981, 0.8741], ["O", 0.9073, 0.9047, 0.7231], ["O", 0.627, 0.6079, 0.6758]]}, "structure_after_r2scan": {"lattice_angstrom": [[9.567, 5.524, 0.0], [-9.567, 5.524, 0.0], [0.0, 0.0, 48.016]], "sites_fractional": [["Ga", 0.9971, 0.4967, 0.5826], ["Ga", 0.1623, 0.8271, 0.5835], ["Ga", 0.0009, 0.9982, 0.5835], ["Ga", 0.1711, 0.3335, 0.5855], ["Ga", 0.3349, 0.663, 0.5856], ["Ga", 0.3289, 0.1608, 0.5856], ["Ga", 0.4996, 0.4951, 0.5853], ["Ga", 0.6674, 0.832, 0.5808], ["Ga", 0.4965, 0.9926, 0.5861], ["Ga", 0.6676, 0.3277, 0.5845], ["Ga", 0.8302, 0.662, 0.5836], ["Ga", 0.8349, 0.164, 0.5851], ["N", 0.168, 0.6639, 0.5712], ["N", 0.3302, 0.9958, 0.5718], ["N", 0.1669, 0.1654, 0.5712], ["N", 0.3362, 0.4985, 0.5712], ["N", 0.4982, 0.8304, 0.5706], ["N", 0.4974, 0.327, 0.5721], ["N", 0.6643, 0.661, 0.5705], ["N", 0.8365, 0.0008, 0.5702], ["N", 0.666, 0.1597, 0.572], ["N", 0.8303, 0.496, 0.57], ["N", 0.9972, 0.8294, 0.5707], ["N", 0.0012, 0.3302, 0.5715], ["Ga", 0.1676, 0.6666, 0.5304], ["Ga", 0.3333, 0.0, 0.5308], ["Ga", 0.1672, 0.1672, 0.5306], ["Ga", 0.334, 0.5001, 0.5307], ["Ga", 0.4988, 0.8331, 0.5303], ["Ga", 0.4994, 0.3325, 0.531], ["Ga", 0.666, 0.665, 0.53], ["Ga", 0.8345, 0.0011, 0.5299], ["Ga", 0.6665, 0.1653, 0.531], ["Ga", 0.8326, 0.4994, 0.5299], ["Ga", 0.9995, 0.8328, 0.5301], ["Ga", 0.0004, 0.3324, 0.5307], ["N", 0.0, 0.5, 0.5169], ["N", 0.1667, 0.8333, 0.5169], ["N", 0.0, 0.0, 0.5169], ["N", 0.1667, 0.3333, 0.5169], ["N", 0.3333, 0.6667, 0.5169], ["N", 0.3333, 0.1667, 0.5169], ["N", 0.5, 0.5, 0.5169], ["N", 0.6667, 0.8333, 0.5169], ["N", 0.5, 0.0, 0.5169], ["N", 0.6667, 0.3333, 0.5169], ["N", 0.8333, 0.6667, 0.5169], ["N", 0.8333, 0.1667, 0.5169], ["Ga", 0.0, 0.5, 0.4762], ["Ga", 0.1667, 0.8333, 0.4762], ["Ga", 0.0, 0.0, 0.4762], ["Ga", 0.1667, 0.3333, 0.4762], ["Ga", 0.3333, 0.6667, 0.4762], ["Ga", 0.3333, 0.1667, 0.4762], ["Ga", 0.5, 0.5, 0.4762], ["Ga", 0.6667, 0.8333, 0.4762], ["Ga", 0.5, 0.0, 0.4762], ["Ga", 0.6667, 0.3333, 0.4762], ["Ga", 0.8333, 0.6667, 0.4762], ["Ga", 0.8333, 0.1667, 0.4762], ["N", 0.1667, 0.6667, 0.4628], ["N", 0.3333, 1.0, 0.4628], ["N", 0.1667, 0.1667, 0.4628], ["N", 0.3333, 0.5, 0.4628], ["N", 0.5, 0.8333, 0.4628], ["N", 0.5, 0.3333, 0.4628], ["N", 0.6667, 0.6667, 0.4628], ["N", 0.8333, 1.0, 0.4628], ["N", 0.6667, 0.1667, 0.4628], ["N", 0.8333, 0.5, 0.4628], ["N", 0.0, 0.8333, 0.4628], ["N", 1.0, 0.3333, 0.4628], ["Ga", 0.1667, 0.6667, 0.4221], ["Ga", 0.3333, 1.0, 0.4221], ["Ga", 0.1667, 0.1667, 0.4221], ["Ga", 0.3333, 0.5, 0.4221], ["Ga", 0.5, 0.8333, 0.4221], ["Ga", 0.5, 0.3333, 0.4221], ["Ga", 0.6667, 0.6667, 0.4221], ["Ga", 0.8333, 1.0, 0.4221], ["Ga", 0.6667, 0.1667, 0.4221], ["Ga", 0.8333, 0.5, 0.4221], ["Ga", 0.0, 0.8333, 0.4221], ["Ga", 1.0, 0.3333, 0.4221], ["N", 0.0, 0.5, 0.4087], ["N", 0.1667, 0.8333, 0.4087], ["N", 0.0, 0.0, 0.4087], ["N", 0.1667, 0.3333, 0.4087], ["N", 0.3333, 0.6667, 0.4087], ["N", 0.3333, 0.1667, 0.4087], ["N", 0.5, 0.5, 0.4087], ["N", 0.6667, 0.8333, 0.4087], ["N", 0.5, 0.0, 0.4087], ["N", 0.6667, 0.3333, 0.4087], ["N", 0.8333, 0.6667, 0.4087], ["N", 0.8333, 0.1667, 0.4087], ["Ga", 0.0, 0.5, 0.368], ["Ga", 0.1667, 0.8333, 0.368], ["Ga", 0.0, 0.0, 0.368], ["Ga", 0.1667, 0.3333, 0.368], ["Ga", 0.3333, 0.6667, 0.368], ["Ga", 0.3333, 0.1667, 0.368], ["Ga", 0.5, 0.5, 0.368], ["Ga", 0.6667, 0.8333, 0.368], ["Ga", 0.5, 0.0, 0.368], ["Ga", 0.6667, 0.3333, 0.368], ["Ga", 0.8333, 0.6667, 0.368], ["Ga", 0.8333, 0.1667, 0.368], ["N", 0.1667, 0.6667, 0.3546], ["N", 0.3333, 1.0, 0.3546], ["N", 0.1667, 0.1667, 0.3546], ["N", 0.3333, 0.5, 0.3546], ["N", 0.5, 0.8333, 0.3546], ["N", 0.5, 0.3333, 0.3546], ["N", 0.6667, 0.6667, 0.3546], ["N", 0.8333, 1.0, 0.3546], ["N", 0.6667, 0.1667, 0.3546], ["N", 0.8333, 0.5, 0.3546], ["N", 0.0, 0.8333, 0.3546], ["N", 1.0, 0.3333, 0.3546], ["H", 0.3333, 1.0, 0.3334], ["H", 0.1667, 0.1667, 0.3334], ["H", 0.3333, 0.5, 0.3334], ["H", 0.5, 0.8333, 0.3334], ["H", 0.6667, 0.6667, 0.3334], ["H", 0.6667, 0.1667, 0.3334], ["H", 0.8333, 0.5, 0.3334], ["H", 0.0, 0.8333, 0.3334], ["H", 1.0, 0.3333, 0.3334], ["Ga", 0.0041, 0.5083, 0.9993], ["Ga", 0.1686, 0.8396, 0.0004], ["Ga", 0.9982, 0.0026, 0.0036], ["Ga", 0.1654, 0.3359, 1.0], ["Ga", 0.3344, 0.6715, 0.9984], ["Ga", 0.3343, 0.171, 0.9997], ["Ga", 0.4973, 0.5021, 0.9974], ["Ga", 0.6706, 0.8393, 0.999], ["Ga", 0.5009, 0.0033, 0.9994], ["Ga", 0.67, 0.3363, 0.9983], ["Ga", 0.8333, 0.6691, 0.0069], ["Ga", 0.8332, 0.1687, 0.9986], ["N", 0.1691, 0.6737, 0.0132], ["N", 0.3346, 0.005, 0.0132], ["N", 0.1688, 0.1704, 0.0138], ["N", 0.3325, 0.5043, 0.0128], ["N", 0.5025, 0.8366, 0.0128], ["N", 0.5018, 0.337, 0.0122], ["N", 0.6653, 0.6689, 0.0126], ["N", 0.8326, 0.0041, 0.0143], ["N", 0.6683, 0.1692, 0.013], ["N", 0.8353, 0.5028, 0.0133], ["N", 0.0011, 0.8347, 0.0149], ["N", 0.9986, 0.338, 0.0128], ["Ga", 0.1675, 0.6674, 0.0537], ["Ga", 0.3343, 0.0012, 0.0538], ["Ga", 0.1682, 0.1684, 0.0543], ["Ga", 0.3331, 0.5009, 0.0533], ["Ga", 0.4999, 0.8337, 0.0533], ["Ga", 0.5004, 0.3339, 0.0531], ["Ga", 0.664, 0.6668, 0.0542], ["Ga", 0.8321, 0.0009, 0.0543], ["Ga", 0.6671, 0.1666, 0.0534], ["Ga", 0.8335, 0.4981, 0.0545], ["Ga", 0.0018, 0.8343, 0.0554], ["Ga", 0.9995, 0.3334, 0.0535], ["N", 0.0, 0.5, 0.0674], ["N", 0.1667, 0.8333, 0.0674], ["N", 0.0, 0.0, 0.0674], ["N", 0.1667, 0.3333, 0.0674], ["N", 0.3333, 0.6667, 0.0674], ["N", 0.3333, 0.1667, 0.0674], ["N", 0.5, 0.5, 0.0674], ["N", 0.6667, 0.8333, 0.0674], ["N", 0.5, 0.0, 0.0674], ["N", 0.6667, 0.3333, 0.0674], ["N", 0.8333, 0.6667, 0.0674], ["N", 0.8333, 0.1667, 0.0674], ["Ga", 0.0, 0.5, 0.1082], ["Ga", 0.1667, 0.8333, 0.1082], ["Ga", 0.0, 0.0, 0.1082], ["Ga", 0.1667, 0.3333, 0.1082], ["Ga", 0.3333, 0.6667, 0.1082], ["Ga", 0.3333, 0.1667, 0.1082], ["Ga", 0.5, 0.5, 0.1082], ["Ga", 0.6667, 0.8333, 0.1082], ["Ga", 0.5, 0.0, 0.1082], ["Ga", 0.6667, 0.3333, 0.1082], ["Ga", 0.8333, 0.6667, 0.1082], ["Ga", 0.8333, 0.1667, 0.1082], ["N", 0.1667, 0.6667, 0.1215], ["N", 0.3333, 1.0, 0.1215], ["N", 0.1667, 0.1667, 0.1215], ["N", 0.3333, 0.5, 0.1215], ["N", 0.5, 0.8333, 0.1215], ["N", 0.5, 0.3333, 0.1215], ["N", 0.6667, 0.6667, 0.1215], ["N", 0.8333, 1.0, 0.1215], ["N", 0.6667, 0.1667, 0.1215], ["N", 0.8333, 0.5, 0.1215], ["N", 0.0, 0.8333, 0.1215], ["N", 1.0, 0.3333, 0.1215], ["Ga", 0.1667, 0.6667, 0.1623], ["Ga", 0.3333, 1.0, 0.1623], ["Ga", 0.1667, 0.1667, 0.1623], ["Ga", 0.3333, 0.5, 0.1623], ["Ga", 0.5, 0.8333, 0.1623], ["Ga", 0.5, 0.3333, 0.1623], ["Ga", 0.6667, 0.6667, 0.1623], ["Ga", 0.8333, 1.0, 0.1623], ["Ga", 0.6667, 0.1667, 0.1623], ["Ga", 0.8333, 0.5, 0.1623], ["Ga", 0.0, 0.8333, 0.1623], ["Ga", 1.0, 0.3333, 0.1623], ["N", 0.0, 0.5, 0.1756], ["N", 0.1667, 0.8333, 0.1756], ["N", 0.0, 0.0, 0.1756], ["N", 0.1667, 0.3333, 0.1756], ["N", 0.3333, 0.6667, 0.1756], ["N", 0.3333, 0.1667, 0.1756], ["N", 0.5, 0.5, 0.1756], ["N", 0.6667, 0.8333, 0.1756], ["N", 0.5, 0.0, 0.1756], ["N", 0.6667, 0.3333, 0.1756], ["N", 0.8333, 0.6667, 0.1756], ["N", 0.8333, 0.1667, 0.1756], ["Ga", 0.0, 0.5, 0.2164], ["Ga", 0.1667, 0.8333, 0.2164], ["Ga", 0.0, 0.0, 0.2164], ["Ga", 0.1667, 0.3333, 0.2164], ["Ga", 0.3333, 0.6667, 0.2164], ["Ga", 0.3333, 0.1667, 0.2164], ["Ga", 0.5, 0.5, 0.2164], ["Ga", 0.6667, 0.8333, 0.2164], ["Ga", 0.5, 0.0, 0.2164], ["Ga", 0.6667, 0.3333, 0.2164], ["Ga", 0.8333, 0.6667, 0.2164], ["Ga", 0.8333, 0.1667, 0.2164], ["N", 0.1667, 0.6667, 0.2297], ["N", 0.3333, 1.0, 0.2297], ["N", 0.1667, 0.1667, 0.2297], ["N", 0.3333, 0.5, 0.2297], ["N", 0.5, 0.8333, 0.2297], ["N", 0.5, 0.3333, 0.2297], ["N", 0.6667, 0.6667, 0.2297], ["N", 0.8333, 1.0, 0.2297], ["N", 0.6667, 0.1667, 0.2297], ["N", 0.8333, 0.5, 0.2297], ["N", 0.0, 0.8333, 0.2297], ["N", 1.0, 0.3333, 0.2297], ["H", 0.3333, 1.0, 0.2509], ["H", 0.1667, 0.1667, 0.2509], ["H", 0.3333, 0.5, 0.2509], ["H", 0.5, 0.8333, 0.2509], ["H", 0.6667, 0.6667, 0.2509], ["H", 0.6667, 0.1667, 0.2509], ["H", 0.8333, 0.5, 0.2509], ["H", 0.0, 0.8333, 0.2509], ["H", 1.0, 0.3333, 0.2509], ["Ga", 0.6027, 0.1727, 0.8032], ["O", 0.2346, 0.685, 0.78], ["Y", 0.9585, 0.5482, 0.7055], ["Y", 0.7449, 0.1703, 0.7301], ["O", 0.3057, 0.4305, 0.7883], ["O", 0.9864, 0.4925, 0.6206], ["Ga", 0.6186, 0.9167, 0.6932], ["Ga", 0.1042, 0.7135, 0.7602], ["Y", 0.8328, 0.7669, 0.6871], ["O", 0.8231, 0.5554, 0.6703], ["O", 0.4495, 0.7699, 0.8519], ["O", 0.3705, 0.2625, 0.8184], ["O", 0.3092, 0.9969, 0.6692], ["O", 0.7298, 0.3592, 0.7272], ["Y", 0.5379, 0.6928, 0.6468], ["O", 0.9901, 0.9779, 0.9663], ["Y", 0.5206, 0.8559, 0.9372], ["O", 0.1349, 0.7853, 0.7253], ["O", 0.7591, 0.9107, 0.6703], ["O", 0.2166, 0.2371, 0.8689], ["O", 0.3507, 0.6688, 0.6237], ["O", 0.6672, 0.3218, 0.6225], ["O", 0.1885, 0.3472, 0.6235], ["O", 0.6866, 0.3388, 0.9611], ["O", 0.081, 0.0547, 0.9163], ["O", 0.2076, 0.4246, 0.7311], ["Y", 0.3494, 0.8018, 0.8143], ["O", 0.951, 0.1798, 0.7344], ["Y", 0.0029, 0.3551, 0.9383], ["O", 0.6599, 0.905, 0.7294], ["O", 0.1319, 0.8105, 0.6229], ["Y", 0.628, 0.7405, 0.8622], ["O", 0.3504, 0.7586, 0.9065], ["Y", 0.107, 0.0049, 0.8734], ["O", 0.9786, 0.7157, 0.784], ["Y", 0.3246, 0.3562, 0.9347], ["Y", 0.2425, 0.5898, 0.8746], ["O", 0.0975, 0.6303, 0.6681], ["Ga", 0.9732, 0.6294, 0.6408], ["O", 0.1735, 0.869, 0.898], ["Y", 0.9056, 0.8174, 0.8124], ["O", 0.9495, 0.1401, 0.8504], ["O", 0.7003, 0.8913, 0.8991], ["Ga", 0.8395, 0.9886, 0.6362], ["O", 0.8502, 0.1655, 0.9602], ["Ga", 0.0529, 0.7151, 0.8735], ["O", 0.2011, 0.7505, 0.8481], ["O", 0.0002, 0.9929, 0.6226], ["O", 0.7911, 0.6307, 0.7261], ["Ga", 0.152, 0.9736, 0.6412], ["O", 0.4595, 0.3029, 0.9085], ["O", 0.5133, 0.4936, 0.6248], ["Ga", 0.0698, 0.3034, 0.7075], ["Ga", 0.1477, 0.0093, 0.9475], ["Ga", 0.2943, 0.0738, 0.8199], ["O", 0.941, 0.7768, 0.859], ["Y", 0.1811, 0.9899, 0.7087], ["O", 0.6913, 0.1273, 0.776], ["Y", 0.1692, 0.7081, 0.935], ["O", 0.4794, 0.4979, 0.9603], ["O", 0.1919, 0.4197, 0.9064], ["O", 0.3196, 0.1631, 0.9594], ["O", 0.8727, 0.9499, 0.7784], ["O", 0.9862, 0.5169, 0.7514], ["Ga", 0.0753, 0.2817, 0.8774], ["Y", 0.3183, 0.319, 0.7456], ["Y", 0.1294, 0.4522, 0.7706], ["O", 0.1424, 0.4175, 0.8477], ["O", 0.3523, 0.2561, 0.7051], ["Y", 0.1631, 0.2647, 0.8215], ["O", 0.7129, 0.6568, 0.7886], ["Y", 0.0204, 0.3497, 0.6471], ["O", 0.5379, 0.3369, 0.6652], ["O", 0.1746, 0.0982, 0.7513], ["O", 0.0209, 0.5311, 0.9611], ["Y", 0.8181, 0.0803, 0.807], ["O", 0.9193, 0.202, 0.903], ["O", 0.8572, 0.1574, 0.6247], ["O", 0.4966, 0.0087, 0.9611], ["O", 0.7505, 0.8795, 0.8319], ["O", 0.8229, 0.639, 0.6223], ["O", 0.4587, 0.7862, 0.6768], ["Y", 0.3012, 0.7966, 0.6522], ["O", 0.6618, 0.1139, 0.8347], ["Y", 0.8664, 0.0078, 0.9351], ["O", 0.4077, 0.0185, 0.8034], ["Y", 0.5324, 0.1925, 0.9363], ["O", 0.6314, 0.0896, 0.69], ["Y", 0.5187, 0.4705, 0.8014], ["O", 0.0411, 0.9015, 0.6721], ["O", 0.6863, 0.8555, 0.961], ["Y", 0.5952, 0.4316, 0.7069], ["Y", 0.7342, 0.7745, 0.7493], ["O", 0.3328, 0.073, 0.8584], ["O", 0.128, 0.2639, 0.6754], ["O", 0.5693, 0.0656, 0.9023], ["O", 0.0504, 0.5778, 0.8953], ["Ga", 0.6705, 0.4746, 0.6409], ["Y", 0.3849, 0.9272, 0.8781], ["O", 0.5394, 0.4467, 0.7528], ["Y", 0.7787, 0.5027, 0.7655], ["O", 0.6902, 0.8424, 0.6184], ["Y", 0.5341, 0.1409, 0.6544], ["O", 0.1513, 0.3234, 0.962], ["O", 0.1593, 0.8599, 0.9616], ["O", 0.3346, 0.7011, 0.9609], ["O", 0.647, 0.3549, 0.7999], ["O", 0.2995, 0.1412, 0.625], ["O", 0.5331, 0.5238, 0.8484], ["O", 0.1091, 0.0187, 0.8224], ["O", 0.4728, 0.9779, 0.6239], ["O", 0.9462, 0.3517, 0.6925], ["Ga", 0.9913, 0.0505, 0.7495], ["O", 0.0103, 0.2557, 0.7926], ["Y", 0.3242, 0.3082, 0.6546], ["Y", 0.4378, 0.31, 0.8653], ["Y", 0.7476, 0.0809, 0.8742], ["O", 0.9333, 0.9088, 0.7234], ["O", 0.6042, 0.6088, 0.6812]]}, "definitions": "The barrier for holes is the channel's valence edge less the insulator's, and that for electrons is the insulator's conduction edge less the channel's. By our own rule, the glass's valence edge passes over one filled level for every 20 anions, which in oxides usually puts it 0.2 to 0.7 eV under the highest, and with nitrogen can put it further. Its conduction edge passes over up to as many empty levels that are spread over fewer than ten atoms.", "run_times": ["r²SCAN and HSE06 on the channel's crystal (4 atoms): 11 s on 16 vCPUs (Intel Xeon).", "melt, quench and vibrations of the glass with PET-MAD, 6 runs (100 atoms): 1,458 to 2,044 s each on 4 vCPUs (AMD EPYC).", "r²SCAN relaxation of the glass in the DFT code, 6 runs (100 atoms): 153 to 437 s each on 16 vCPUs (AMD EPYC, Intel Xeon).", "levels of the glass in the DFT code, once with HSE06 and twice with dielectric-dependent PBE0, 6 runs (100 atoms): 248 to 917 s each on 16 vCPUs (AMD EPYC, Intel Xeon).", "melt and quench of the insulator on the channel with PET-MAD, 10 runs (287 atoms): 673 to 2,195 s each on 16 vCPUs (AMD EPYC, Intel Xeon).", "r²SCAN relaxation of the stack in the DFT code, 10 runs (377 atoms): 387 to 1,108 s each on 16 vCPUs (Intel Xeon)."]}